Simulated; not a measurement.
{"formula": "Ba3CaPt", "space_group": "P4_1", "property": "electric field gradients and quadrupole couplings", "method": {"name": "r²SCAN", "program": "dft", "known_error": "These runs use's own PAW data, which differ from the ground state's."}, "notes": ["The gradients are for atoms at rest. Vzz is the tensor's principal value of largest size. A coupling is the size of eQVzz/h, for the isotope's tabulated quadrupole moment Q (Stone, IAEA, INDC(NDS)-0833, 2021). A site's number counts its element's sites in the structure's order.", "Spin–orbit coupling is left out, which can move the gradients at and beside Pt. In our tests it moved some heavy elements' by next to nothing, and Bi's in Bi₂Se₃ by over half.", "We haven't compared a gradient at Pt with measurement, so the known error doesn't cover it."], "caution": "Some of these results are doubtful; see the notes after them.", "structure": {"cell": {"a": 8.419, "c": 14.452}, "sites": [["Ba", "4a", 0.0289, 0.3147, 0.0007], ["Ba", "4a", 0.0838, 0.1895, 0.475], ["Ba", "4a", 0.3281, 0.4221, 0.25], ["Ca", "4a", 0.1639, 0.4666, 0.7248], ["Pt", "4a", 0.1071, 0.6071, 0.116]], "relaxed_in": "r²SCAN", "starting_structure": "a calculated one from the Alexandria database"}, "values": {"sites": {"Ba1": {"Vzz_1e21_V_per_m2": -3.2, "asymmetry": 0.83, "isotope": "137Ba", "quadrupole_coupling_size_MHz": 18.3, "highest_NQR_line_MHz": 10.1}, "Ba2": {"Vzz_1e21_V_per_m2": -9.4, "asymmetry": 0.57, "isotope": "137Ba", "quadrupole_coupling_size_MHz": 53.7, "highest_NQR_line_MHz": 28.3}, "Ba3": {"Vzz_1e21_V_per_m2": -7.6, "asymmetry": 0.24, "isotope": "137Ba", "quadrupole_coupling_size_MHz": 43.4, "highest_NQR_line_MHz": 21.9}, "Ca": {"Vzz_1e21_V_per_m2": -2.18, "asymmetry": 0.29, "isotope": "43Ca", "quadrupole_coupling_size_MHz": 2.15, "highest_NQR_line_MHz": 0.457}, "Pt": {"Vzz_1e21_V_per_m2": -8.61, "asymmetry": 0.81, "Vzz_axis": "at 19° to its shortest bond (to Ca)"}}}, "ground_state": {"method": "r²SCAN", "program": "dft", "energy_above_hull_meV_per_atom": null, "magnetic_order": null}, "notes_on_the_results": {"notes": ["By Löwdin's projections in the DFT code, Pt's d orbitals hold 9.17 electrons, and dxy + dx²−y² − (dxz + dyz)/2 − dz² is −0.01, with z along the axis of Vzz. These counts move charge from anions to cations, so they compare only between sites with like neighbours, and to about 0.03 electron. A positive imbalance makes Vzz more positive, but uneven p orbitals, which aren't counted, often outweigh it.", "The gradient at Pt is what is left of large parts that cancel.", "At Ba1, Ba2, Ba3 and Ca, a coarser mesh of k-points may change the gradient by up to a quarter, or by 0.04 × 10²¹ V/m² where it is small.", "Where the asymmetry is near 1, Vzz's sign and axis say little.", "The remaining notes are on the crystal's structure and ground state.", "We don't give the energy above the hull, which is in doubt."]}, "run_times": {"this_property": ["r²SCAN single point with electric field gradients (20 atoms, 192 k-points): 6.3 min on 4 vCPUs (Intel Xeon).", "r²SCAN single point with electric field gradients on a coarser k-mesh as a check (20 atoms, 100 k-points): 4.5 min on 4 vCPUs (Intel Xeon).", "r²SCAN single point (20 atoms, 100 k-points): 83 s on 16 vCPUs (Intel Xeon).", "Together these used 66 vCPU-minutes."]}}